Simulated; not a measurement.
{"formula": "ScHf3Sn2C2", "space_group": "P3m1", "property": "orbital make-up of the electronic states", "method": {"name": "r²SCAN, with Löwdin's projections of the states", "program": "our DFT code", "known_error": "In our tests on 61 crystals, our DFT code and VASP agreed within 0.05 eV on a centre and 1 point on a share nine times in ten, but another choice of orbitals often changes a share by 10 to 60% of itself, and typically moves a centre by 0.1 eV, or by 0.3 for an early metal's d and 0.7 for a metal's p."}, "notes": ["Our DFT code projects the states on free atoms' orbitals, made orthogonal by Löwdin's method, and our own script averages over energy, so counts and shares are approximate.", "A shell's centre is the mean energy of the middle 80% of its filled states, over all its element's atoms, and its marks are the means around their 10% and 90% points. Its count includes its share of the bonds, so a formally empty shell has one too.", "Energies are from the Fermi level, and states are counted down to −17 eV. A shell may have gaps between its marks, so its centre is a mean and needn't be a level. Weight in a distant band can pull a mark far out, and the centre too.", "Densities of states are of both spins, and are converged to about 5%, except beside narrow peaks and in dips. Those at the Fermi level are averaged over about 0.1 eV, so beside a steep edge they take in its tail.", "The rest of the states lies in shells that aren't named, such as most elements' outer s, or in no orbital, as between the atoms. Most metals' empty p shells aren't projected on, so their neighbours' counts and shares take in part of that weight.", "The d shell of Sc is wide enough to take in part of the neighbours' states, so its weight in the filled states and at the Fermi level can be too high.", "These states are calculated without spin–orbit coupling, which would split Hf 5d and Sn 5p."], "values": {"filled_shells": {"Sc 3d": {"electrons_per_atom": 1.8, "centre_eV": -2.3, "lower_mark_eV": null, "upper_mark_eV": -0.4}, "Hf 5d": {"electrons_per_atom": 3.0, "centre_eV": null, "lower_mark_eV": null, "upper_mark_eV": -0.7}, "Sn 5s": {"electrons_per_atom": 1.4, "centre_eV": -7.65, "lower_mark_eV": -10.0, "upper_mark_eV": -3.4}, "Sn 5p": {"electrons_per_atom": 2.8, "centre_eV": -3.12, "lower_mark_eV": null, "upper_mark_eV": -1.3}, "C 2p": {"electrons_per_atom": 3.4, "centre_eV": -3.45, "lower_mark_eV": -5.2, "upper_mark_eV": -2.2}}, "states_at_the_fermi_level_per_eV_per_atom": 0.33, "mean_states_per_eV_per_atom_in_ranges_from_the_fermi_level": {"−1.5 to 0 eV": 0.28, "−0.3 to 0 eV": 0.33, "0 to 0.3 eV": 0.28, "0 to 1.5 eV": 0.4}, "shares_at_the_fermi_level_percent": {"Hf 5d": 57, "Sn 5p": 16, "Sc 3d": 16, "C 2p": 4, "Sn 5s": 2, "the rest": 5}, "states_at_the_fermi_level_per_eV_per_atom_of_its_element": {"Sc 3d": 0.41, "Hf 5d": 0.5, "Sn 5s": 0.022, "Sn 5p": 0.21, "C 2p": 0.057}}, "structure": {"cell": {"a": 3.343, "c": 14.49}, "sites": [["Sc", "1a", 0, 0, 0], ["Hf", "1a", 0, 0, 0.3346], ["Hf", "1b", "1/3", "2/3", 0.5022], ["Hf", "1b", "1/3", "2/3", 0.8324], ["Sn", "1a", 0, 0, 0.6676], ["Sn", "1b", "1/3", "2/3", 0.1687], ["C", "1c", "2/3", "1/3", 0.4183], ["C", "1c", "2/3", "1/3", 0.9133]], "relaxed_in": "r²SCAN", "starting_structure": "a calculated one from the Open Quantum Materials Database"}, "ground_state": {"method": "r²SCAN", "program": "our DFT code", "energy_above_hull_meV_per_atom": 46, "magnetic_order": "none"}, "notes_on_the_results": {"notes": ["Part of Hf 5d lies far down, among the s bands, which pull its lower mark down to −8.6 eV, and can pull its centre too, which comes out at −3.19 eV, so neither is given as a value.", "Part of Sc 3d lies far down, among the s bands, which pull its lower mark down to −7.1 eV, so that isn't given as a value.", "Part of Sn 5p lies far down, among the s bands, which pull its lower mark down to −7.3 eV, so that isn't given as a value.", "Within 1.5 eV of the Fermi level the density of states, per eV and atom and averaged over about 0.1 eV, is highest (0.58) at the upper end of that range. Within 1.5 eV of the Fermi level it is lowest (0.20) at −1.00 eV."]}, "run_times": {"this_property": ["Our DFT code, r²SCAN single point with density of states (8 atoms, 432 k-points, 2,645-point k-mesh for the density of states): 31 s on 16 vCPUs (AMD EPYC)."]}}